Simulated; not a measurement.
{"formula": "SbB3O6", "space_group": "C2", "property": "second-order optical susceptibility", "method": {"name": "r²SCAN perturbation theory to third order, for the electrons at low frequency with the ions held", "program": "The DFT code, with our own scripts for the figures over directions", "known_error": "In our tests on 17 crystals with gaps over 1.5 eV in r²SCAN, a main entry was typically 15% from the one measured with infrared light and at worst 3 times it, in NaNO₂, and small entries were far rougher."}, "notes": ["The response has local fields but no excitons, and keeps r²SCAN's own gap, which is about 4.7 eV on its k-mesh, though a mesh can miss the band edges.", "d is half of χ⁽²⁾, in Voigt's notation with x along a, y along b and z normal to both. Symmetry, and Kleinman's at low frequency, gives the entries that aren't listed, and all change sign in the inverted crystal.", "A powder's d is Kurtz and Perry's root mean square over orientations, which ignores phase matching. The largest d is a size, without its sign.", "Miller's ratio is the powder's d over the cube of the mean linear susceptibility.", "The values leave out spin–orbit coupling.", "The remaining notes are on the crystal's structure and ground state.", "The gap in r²SCAN is typically 20 to 30% too narrow, by our tests."], "structure": {"cell": {"a": 7.122, "b": 5.016, "c": 6.421, "beta": 105.62}, "sites": [["Sb", "2a", 0, 0, 0], ["B", "2b", 0, 0.7339, 0.5], ["B", "4c", 0.2454, 0.5781, 0.302], ["O", "4c", 0.0932, 0.9133, 0.6876], ["O", "4c", 0.1481, 0.5671, 0.4536], ["O", "4c", 0.1984, 0.7259, 0.1166]], "relaxed_in": "r²SCAN", "starting_structure": "a calculated one, made by putting other elements into a structure from the Materials Project or the Crystallography Open Database and relaxing it with the learned potential PET-OMat"}, "values": {"powder_d_pm_per_V": 1.15, "largest_d_with_pump_and_harmonic_polarised_alike_pm_per_V": 1.59, "light_polarised_for_that_d": "at θ = 64° from z and φ = 54° from x", "d_pm_per_V": {"d22": -1.22, "d14": -1.21, "d23": 0.37, "d16": -0.08}, "refractive_indices_for_light_polarised": {"along b": 1.718, "at θ = 39° from z and φ = 0° from x": 1.769, "at θ = 51° from z and φ = 180° from x": 1.914}, "miller_ratio_pm_per_V": 0.102}, "ground_state": {"method": "r²SCAN", "program": "dft", "energy_above_hull_meV_per_atom": 0, "magnetic_order": "none"}, "run_times": {"this_property": ["r²SCAN DFPT Raman tensors and χ⁽²⁾ with their ground state (10 atoms, 48 k-points, 100-point k-mesh for the density and further k-points of its own for the field's response): 26 s on 16 vCPUs (AMD EPYC)."]}}